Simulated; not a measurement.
{"material": "amorphous Si₉₂Ca₈ oxynitride with 76% N", "nominal_atomic_percent": {"Ca": 3.35, "N": 44.22, "O": 13.96, "Si": 38.47}, "how_its_cells_were_made": "The learned potential PET-MAD-S 1.6 cooled 6 melts of about 101 atoms (starting temperature 3600 to 4200 K) at 78 to 92 K/ps, with its pressure corrected to DFT's, to 45% of their starting temperature, and then to 300 K in a few ps. VASP, in r²SCAN+rVV10 without spin, then relaxed each glass's atoms and volume at 0 K. Springs kept the hot anions from pairing. So fast a quench leaves more disorder than a real glass has, and the composition may really crystallise or unmix.", "cell": "Number 6 of 6. One cell's values scatter about the glass's.", "atoms_in_the_cell": {"Ca": 3, "N": 46, "O": 14, "Si": 40}, "structure": {"method": "A learned potential's quench, last relaxed in r²SCAN+rVV10 by our DFT code.", "cubic_cell_side_angstrom": 10.505, "positions_angstrom": {"Ca": [[1.19, 4.0, 3.72], [8.1, 0.93, 7.72], [4.33, 8.5, 4.06]], "N": [[8.71, 8.94, 3.28], [1.52, 0.28, 7.03], [4.07, 10.17, 8.13], [2.62, 3.1, 0.03], [2.36, 7.99, 7.67], [5.56, 4.56, 8.54], [7.21, 2.91, 6.58], [6.78, 5.5, 0.61], [1.73, 1.33, 2.06], [8.07, 3.88, 9.17], [6.19, 1.98, 3.92], [6.53, 0.24, 1.51], [5.85, 8.89, 9.97], [10.21, 2.61, 0.63], [9.8, 5.68, 10.25], [6.1, 0.38, 6.29], [2.12, 3.34, 7.16], [9.44, 0.97, 2.86], [8.14, 1.42, 10.38], [5.79, 4.65, 3.0], [7.84, 6.45, 3.83], [0.37, 9.53, 1.48], [8.72, 9.98, 5.75], [7.48, 9.04, 7.61], [6.63, 7.93, 5.28], [5.58, 2.96, 0.33], [2.45, 1.72, 4.7], [4.57, 2.24, 6.49], [0.46, 5.13, 7.4], [8.01, 6.96, 9.16], [0.6, 10.22, 4.23], [1.27, 0.54, 9.9], [5.66, 5.44, 5.69], [1.61, 5.2, 1.59], [9.95, 7.55, 7.38], [10.04, 3.13, 5.71], [2.87, 8.73, 10.33], [3.36, 4.16, 4.67], [8.38, 5.45, 6.34], [4.45, 0.73, 0.1], [2.31, 5.75, 9.38], [4.32, 5.43, 0.69], [10.25, 2.25, 8.34], [10.0, 7.03, 2.1], [6.14, 1.66, 8.69], [6.16, 7.86, 2.18]], "O": [[4.31, 6.44, 3.31], [0.56, 8.03, 9.79], [5.53, 7.14, 7.9], [6.42, 9.81, 4.0], [8.31, 8.82, 0.67], [10.42, 6.2, 4.8], [3.95, 2.55, 2.26], [3.0, 9.63, 5.54], [7.98, 3.84, 4.26], [7.77, 2.93, 1.93], [9.85, 10.07, 8.27], [4.18, 0.2, 3.17], [3.48, 5.63, 7.05], [9.8, 4.74, 2.61]], "Si": [[9.16, 9.03, 7.19], [2.29, 7.48, 9.21], [0.56, 0.71, 8.36], [6.69, 7.98, 8.7], [0.39, 3.38, 7.1], [9.75, 7.04, 9.11], [4.66, 5.09, 4.25], [6.69, 9.05, 0.98], [6.68, 3.31, 8.22], [2.77, 9.49, 7.22], [9.47, 8.57, 1.8], [0.52, 0.31, 2.6], [6.89, 3.41, 3.17], [6.05, 1.97, 5.62], [8.06, 5.46, 10.04], [1.33, 2.01, 0.46], [5.85, 0.51, 3.05], [1.3, 9.44, 0.07], [7.16, 6.24, 5.39], [3.17, 2.95, 5.82], [5.55, 4.6, 10.34], [9.97, 6.11, 6.42], [9.35, 10.22, 4.18], [9.43, 6.14, 3.44], [2.17, 5.02, 7.78], [5.52, 6.03, 1.93], [4.27, 9.74, 9.83], [0.05, 5.6, 1.31], [1.76, 0.28, 5.34], [4.05, 2.31, 0.61], [3.11, 1.49, 3.11], [6.98, 9.47, 5.94], [7.22, 8.08, 3.59], [5.04, 0.94, 7.56], [8.83, 1.8, 1.48], [5.06, 5.68, 7.31], [2.69, 4.91, 0.39], [9.21, 2.68, 9.71], [8.49, 3.78, 5.77], [6.3, 1.39, 10.48]]}}, "density": {"method": "The volume that VASP's r²SCAN+rVV10 gave after the learned potential's quench.", "known_error": "It was 4% from the measured density (root mean square) in 45 oxide glasses and dense films.", "g_per_cm3": 3.03}, "thermal_conductivity": {"method": "Calculated by the harmonic theory of Allen and Feldman, in r²SCAN+rVV10 without spin, by our plane-wave PAW DFT code. That relaxed the cell's atoms again at its volume, to 0.003 eV/Å, and found its force constants by perturbation theory, at 500 eV and Γ. They were interpolated to 4×4×4 wavevectors, with the long-ranged forces of the Born charges. A mode's diffusivity sums its couplings to the others by the heat flux, and we gave that sum's delta function a Gaussian's standard deviation of 1.7 meV, which is four spacings of the lower half of the modes. The modes have Bose–Einstein statistics, and the structure is frozen at every temperature. Anharmonicity, the long free paths of sound waves, any electrons' heat and a film's interfaces are left out.", "known_error": "It usually reads low, and it failed its check on films. For about 55 bulk oxide glasses at room temperature, it gave a median 0.8 of the measured value, and 0.65 to 1.1 for eight in ten. About a quarter of those were measured as diffusivities, which we multiplied by our own heat capacities. For 19 oxide and nitride films the median was 0.8 too, but that range was 0.5 to 1.6, and it predicted the changes between one laboratory's films no better than assuming none. In–Zn and In–Ga–Zn oxides read 0.45 to 0.75, and no oxide of Hf or Zr could be checked. Other temperatures are nearly unchecked, and the cold values can be much lower still, as Si₃N₄'s was at 100 K.", "cautions": ["Some of these results are doubtful; see the notes after them."], "at_300_k_w_per_m_k": 1.28, "along_x_y_and_z_at_300_k_w_per_m_k": [1.25, 1.2, 1.41], "by_temperature_w_per_m_k": {"100 K": 0.467, "150 K": 0.759, "200 K": 0.985, "250 K": 1.16, "300 K": 1.28, "400 K": 1.46, "500 K": 1.57, "600 K": 1.63}, "notes_on_the_results": {"cautions": ["In this cell, halving or doubling the Gaussian changes the value at 100 K by 14%."]}}, "dielectric_response": {"method": "Perturbation theory in r²SCAN+rVV10 by our DFT code, on a shifted 2×2×2 mesh, with the ions' part from the harmonic modes at Γ. One soft mode can dominate that part in a cell.", "known_error": "These weren't themselves checked against measurements. In 356 oxide cells both constants were a median 2% above those of a method in VASP, whose static constant erred by about 25% against measured oxides. That one was 1.6 to 1.8 times too high for five of nine films with much La or Zr, and only 0.4 to 0.6 of the four highest measured constants, those of Nb₂O₅, SrTa₂O₆, LaLuO₃ and a bismuth borate.", "electronic_dielectric_constant": 3.77, "static_dielectric_constant": 8.49, "mean_born_charges_e": {"Ca": 2.42, "N": -2.37, "O": -2.05, "Si": 3.26}}, "run_times": ["r²SCAN+rVV10 relaxation, perturbation theory with a field and Allen–Feldman sums in our DFT code (103 atoms): 408 s on 16 vCPUs (AMD EPYC)."]}